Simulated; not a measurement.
{"formula": "K2TiSb2S6", "space_group": "C2/m", "property": "refractive index and optical absorption", "method": {"name": "r²SCAN+rVV10 by independent particles, moved to HSE06's gap, without excitons, local fields, phonons or spin–orbit coupling", "program": "dft", "known_error": "In our tests on 54 crystals with direct gaps over 1.2 eV, it missed the refractive index measured below the gap by 3% on average, while Abbe numbers were about a quarter too high, and absorption near the edge was often only half the measured."}, "notes": ["If p, d or f levels of Sb form a band edge, spin–orbit coupling mixes them, which can shrink the spread between polarisations.", "The onsets share the error of HSE06's gap. In our tests on 150 semiconductors to which it gave 1 to 4 eV, HSE06 missed the measured gap by 0.3 eV on average, and was up to about 1 eV too narrow in ionic ones.", "Coordinates of k are in the reciprocal axes of the conventional cell.", "The remaining notes are on the crystal's structure and ground state.", "Without spin–orbit coupling, a narrow gap in r²SCAN+rVV10 of a compound of Sb, Te, Hg or Tl can be too wide as well as too narrow."], "caution": "Some of these results are doubtful; see the notes after them.", "values": {"refractive_index_at_long_wavelengths": 3.35, "electronic_permittivity": 11.6, "refractive_index_at_589_nm": 1.86, "refractive_index_at_589_nm_by_polarisation": {"along a": 1.46, "along b": 1.46, "perpendicular to the ab plane": 2.64}, "birefringence_at_long_wavelengths": 1.352, "birefringence_at_589_nm": 1.182, "abbe_number": null, "onset_of_direct_absorption_at_1_per_μm_eV": 1.21, "onset_above_band_gap_eV": 0.07, "onset_of_direct_absorption_at_10_per_μm_eV": 1.27, "direct_absorption_at_589_nm_per_μm": 28, "efficiency_of_an_ideal_solar_cell_0.5_μm_thick_by_direct_absorption_percent": 30.6}, "structure": {"cell": {"a": 6.689, "b": 11.44, "c": 7.696, "beta": 107.78}, "sites": [["K", "4g", 0, 0.1735, 0], ["Ti", "2c", 0, 0, 0.5], ["Sb", "4h", 0, 0.3319, 0.5], ["S", "4i", 0.2349, 0, 0.309], ["S", "8j", 0.2219, 0.1531, 0.6934]], "relaxed_in": "r²SCAN+rVV10", "starting_structure": "a calculated one from the Alexandria database"}, "ground_state": {"method": "r²SCAN+rVV10", "program": "dft", "energy_above_hull_meV_per_atom": 27, "magnetic_order": "none"}, "notes_on_the_results": {"notes": ["Every transition is moved up by 0.45 eV, which makes the least direct gap 1.21 eV, as in HSE06. The band gap in HSE06 is 1.14 eV, and without phonons nothing is absorbed between the two.", "The transition across r²SCAN+rVV10's least direct gap, at the zone-boundary point k = (0.5, 0.5, 0), is allowed: its Kane energy 2|p|²/m is 2.00 eV, as a mean over polarisations.", "Some polarisation reaches 1 per μm at 1.21 eV, and at 2.61 eV all of them do, a spread of 1.40 eV. The first polarisation lies along b and the last perpendicular to the ab plane, 90° apart.", "Up to 8 eV, the mean ε₂, smoothed by 0.1 eV, has peaks of 19 at 1.5 eV, 5.9 at 3.5 eV, 12 at 4.6 eV and 11 at 5.8 eV.", "Light of 589 nm lies above the direct gap, so the index there is the real part of a complex one, which we haven't tested and which can change fast with the wavelength. The mean index rises by 0.2133 from 656 to 486 nm, for an Abbe number of 4.0, which doesn't count, since the crystal absorbs at or near those wavelengths.", "The mean indices, the absorption, its onsets and the efficiency are from n and k averaged over the three principal polarisations, whose permittivities are the eigenvalues of the complex tensor. The electronic permittivity is the mean of those eigenvalues in the static limit, and so needn't be the mean index squared. At 589 nm the three polarisations have indices of 1.46, 1.46 and 2.64, and coefficients 4πk/λ of 40, 44 and 0.14 per μm. The onsets that are given for single polarisations are for linear ones, which needn't be these. Where the polarisations differ much, a real film or powder can be far from their mean, depending on its grains' size and orientation. Strong transitions at lower photon energies push at least one polarisation's ε₁ near or below zero there. Local fields and those transitions' lifetimes would move and weaken that resonance, so the values at this wavelength are only rough.", "Sunlight (AM1.5G) offers 42.8 mA/cm² above the band gap of 1.14 eV, of which a film 500 nm thick on a mirror, with no reflection at its front, absorbs 39.3 by direct transitions. With only the radiative loss of a perfect absorber with that gap, a film's efficiency would be 30.6%."]}, "run_times": {"this_property": ["HSE06 single point with band energies (11 atoms, 63 k-points, bands at 7 k-points): 20 s on 16 vCPUs (Intel Xeon).", "HSE06 single point (11 atoms, 63 k-points): 24 s on 16 vCPUs (Intel Xeon).", "r²SCAN+rVV10 single point with independent-particle optics (11 atoms, 108 k-points, 105 bands, k·p interpolation between the k-points): 83 s on 4 vCPUs (Intel Xeon).", "r²SCAN+rVV10 single point with independent-particle optics (11 atoms, 108 k-points, 1 k-point for the optics, 22 empty bands): 57 s on 4 vCPUs (Intel Xeon).", "Together these used 21 vCPU-minutes."]}}